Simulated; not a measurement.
{"formula": "La2BiN", "space_group": "P4/nmm", "property": "orbital make-up of the electronic states", "method": {"name": "r²SCAN+rVV10, with Löwdin's projections of the states", "program": "our DFT code", "known_error": "In our tests on 61 crystals, our DFT code and VASP agreed within 0.05 eV on a centre and 1 point on a share nine times in ten, but another choice of orbitals often changes a share by 10 to 60% of itself, and typically moves a centre by 0.1 eV, or by 0.3 for an early metal's d and 0.7 for a metal's p."}, "notes": ["Our DFT code projects the states on free atoms' orbitals, made orthogonal by Löwdin's method, and our own script averages over energy, so counts and shares are approximate.", "A shell's centre is the mean energy of the middle 80% of its filled states, over all its element's atoms, and its marks are the means around their 10% and 90% points. Its count includes its share of the bonds, so a formally empty shell has one too.", "What a shell has below the lowest energy that is counted, as in the 2s bands of N, O and F, is left out, so its count can be short.", "Energies are from the Fermi level, and states are counted down to −12 eV, or −17 for Bi 6s. A shell may have gaps between its marks, so its centre is a mean and needn't be a level. Weight in a distant band can pull a mark far out, and the centre too.", "Densities of states are of both spins, and are converged to about 5%, except beside narrow peaks and in dips. Those at the Fermi level are averaged over about 0.1 eV, so beside a steep edge they take in its tail.", "The rest of the states lies in shells that aren't named, such as most elements' outer s, or in no orbital, as between the atoms. Most metals' empty p shells aren't projected on, so their neighbours' counts and shares take in part of that weight.", "The d shell of La is wide enough to take in part of the neighbours' states, so its weight in the filled states and at the Fermi level can be too high.", "The f shell of La is empty in the free atom, so its count is mixed in from other states, and its weight in the filled states and at the Fermi level depends much on the projection.", "These states are calculated without spin–orbit coupling, which would split Bi 6p."], "caution": "The crystal's structure or ground state is in some doubt; see the notes after the results.", "values": {"filled_shells": {"La 5d": {"electrons_per_atom": 1.6, "centre_eV": -2.25, "lower_mark_eV": -5.6, "upper_mark_eV": -1.0}, "La 4f": {"electrons_per_atom": 0.2, "centre_eV": -1.72, "lower_mark_eV": -3.4, "upper_mark_eV": -0.5}, "Bi 6s": {"electrons_per_atom": 1.6, "centre_eV": -10.04, "lower_mark_eV": -10.2, "upper_mark_eV": -9.9}, "Bi 6p": {"electrons_per_atom": 3.8, "centre_eV": -1.47, "lower_mark_eV": -2.6, "upper_mark_eV": -0.7}, "N 2p": {"electrons_per_atom": 3.9, "centre_eV": -2.47, "lower_mark_eV": -3.4, "upper_mark_eV": -1.2}}, "states_at_the_fermi_level_per_eV_per_atom": 0.063, "mean_states_per_eV_per_atom_in_ranges_from_the_fermi_level": {"−1.5 to 0 eV": 0.7, "−0.3 to 0 eV": 0.12, "0 to 0.3 eV": 0.05, "0 to 1.5 eV": 0.23}, "shares_at_the_fermi_level_percent": {"Bi 6p": 42, "La 5d": 31, "N 2p": 15, "La 4f": 11, "the rest": 2}, "states_at_the_fermi_level_per_eV_per_atom_of_its_element": {"La 5d": 0.039, "La 4f": 0.013, "Bi 6s": 0.0, "Bi 6p": 0.11, "N 2p": 0.038}}, "structure": {"origin_choice": 2, "cell": {"a": 4.811, "c": 9.499}, "sites": [["La", "2a", 0.75, 0.25, 0], ["La", "2c", 0.25, 0.25, 0.3269], ["Bi", "2c", 0.25, 0.25, 0.6995], ["N", "2c", 0.25, 0.25, 0.0884]], "relaxed_in": "r²SCAN+rVV10", "starting_structure": "a calculated one from the Materials Project"}, "ground_state": {"method": "r²SCAN+rVV10", "program": "our DFT code", "energy_above_hull_meV_per_atom": 0, "magnetic_order": "none"}, "notes_on_the_results": {"notes": ["Within 1.5 eV of the Fermi level the density of states, per eV and atom and averaged over about 0.1 eV, is highest (1.48) at −1.30 eV. It stays above half of that from −2.58 to −0.88 eV. Within 1.5 eV of the Fermi level it is lowest (0.043) at +0.05 eV.", "The remaining notes are on the crystal's structure and ground state.", "The ground state's bands, in r²SCAN+rVV10, touch or overlap only slightly, and that functional can close a real gap.", "Spin–orbit coupling takes the ground state's density of states at the Fermi level from 0.06 to 0.10 per eV per atom."]}, "run_times": {"this_property": ["Our DFT code, r²SCAN+rVV10 single point with density of states (8 atoms, 256 k-points, 1,372-point k-mesh for the density of states): 10 s on 16 vCPUs (AMD EPYC)."]}}